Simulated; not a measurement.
{"formula": "ZrRu", "space_group": "Pm-3m", "property": "relaxed structure and ground state", "method": {"name": "revPBE", "program": "dft", "in_general": "The crystal is relaxed with density functional theory in a plane-wave PAW code, using revPBE, a GGA functional, with spin. DFT starts from a learned potential's guess (PET-MAD or PET-OMat) where that lies near the starting structure, and from the starting structure too where the guess goes far. A few collinear magnetic orders are tried wherever a moment survives, and the relaxation keeps the starting symmetry unless such an order lowers it. All this is at 0 K, for perfectly ordered crystals, without zero-point energy, spin–orbit coupling, a Hubbard U or long-range dispersion forces."}, "values": {"volume_Å3_per_atom": 17.7, "density_g_per_cm3": 9.02, "formation_energy_eV_per_atom": -0.651, "band_gap_eV": 0.0, "magnetic_order": "none"}, "structure": {"cell": {"a": 3.284}, "sites": [["Zr", "1a", 0, 0, 0], ["Ru", "1b", 0.5, 0.5, 0.5]], "relaxed_in": "revPBE", "starting_structure": "a measured one from the Crystallography Open Database", "before_relaxation": {"space_group": "Pm-3m", "cell": {"a": 3.25}, "sites": [["Zr", "1a", 0, 0, 0], ["Ru", "1b", 0.5, 0.5, 0.5]]}}, "measured": ["Measured at an unlisted temperature: a = 3.250 Å (Zeitschrift für Metallkunde 54, 455, 1963; COD 1539013). The relaxed volume is 3.2% larger."], "notes_on_the_results": {"notes": ["Relaxed ZrRu: space group Pm-3m, 2 atoms in the primitive cell, 17.70 Å³ per atom, 9.02 g/cm³", "Neighbours: Zr has 8 Ru at 2.84 Å and 6 Zr at 3.28 Å. Ru has 8 Zr at 2.84 Å and 6 Ru at 3.28 Å.", "Formation energy: −0.651 eV per atom, from hcp Zr (space group P6_3/mmc) and hcp Ru (space group P6_3/mmc).", "Magnetism: no moments. No lower state came from starting with parallel spins.", "Band gap (revPBE): none, so it is a metal. Its electrons could fill whole bands, but these overlap the next by at least 1.50 eV. The density of states at the Fermi level, averaged over about 0.1 eV, is 0.28 per eV per atom."]}, "run_times": {"this_calculation": ["revPBE single point, 4 runs (2 atoms): from 1 s (256 k-points, spin-polarised) to 4 s (1,458 k-points, spin-polarised, light settings) on 4 vCPUs, summing to 10 s.", "revPBE relaxation, 2 runs (2 atoms): 4 s (5,488 k-points, 4 steps) and 7 s (2,916 k-points, 5 steps) on 4 vCPUs.", "revPBE single point with band energies (2 atoms, 1,372 k-points, bands at 204 k-points): 1 s on 4 vCPUs (AMD EPYC).", "Together these used 88 vCPU-seconds."]}}